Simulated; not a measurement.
{"formula": "MgZnSeS", "space_group": "P3m1", "property": "Raman spectrum", "method": {"name": "harmonic modes at Γ, from force constants, Born charges and Raman tensors by perturbation theory in r²SCAN, with Placzek's formula for a powder's areas at 532 nm and 300 K, off resonance", "program": "The DFT code, with our own scripts for the modes, their symmetries and their areas", "known_error": "In our tests on 40 insulators, half of 110 measured Raman lines were met within 1.4%, and nine in ten within 7%; the line of largest area was the one that is measured strongest in 8 of 10 crystals (whose spectra we took from memory), and no efficiency was set against a measured one."}, "notes": ["Strongest means of largest area. Widths aren't calculated, and a narrow line may stand taller.", "Only a few kinds of bond are examined in naming a mode's motion, so it may also stretch others.", "Stability away from Γ wasn't calculated.", "The remaining notes are on the crystal's structure and ground state.", "The gap in r²SCAN is typically 20 to 30% too narrow, by our tests."], "caution": "Some of these results are doubtful; see the notes after them.", "structure": {"cell": {"a": 4.017, "c": 6.525}, "sites": [["Mg", "1a", 0, 0, 0], ["Zn", "1b", "1/3", "2/3", 0.4746], ["Se", "1a", 0, 0, 0.6025], ["S", "1b", "1/3", "2/3", 0.116]], "relaxed_in": "r²SCAN", "starting_structure": "a calculated one, made by putting other elements into a structure from the Materials Project or the Crystallography Open Database and relaxing it with the learned potential PET-OMat"}, "values": {"lines_allowed_by_symmetry": 6, "strongest_line_cm-1": 73, "strongest_line_percent_of_area": 72, "strongest_line_efficiency_1e-9_per_cm_per_sr": 51, "total_efficiency_1e-9_per_cm_per_sr": 71, "lines": [{"frequency_cm-1": 73, "symmetry": "E", "area_percent_of_strongest": 100, "kinetic_energy_and_motion": "S 39%, Mg 33%, Zn 15%"}, {"frequency_cm-1": 186, "symmetry": "A1", "area_percent_of_strongest": 5, "kinetic_energy_and_motion": "Zn 50%, Se 47%"}, {"frequency_cm-1": 195, "symmetry": "E", "area_percent_of_strongest": 14, "kinetic_energy_and_motion": "Zn 52%, Se 48%"}, {"frequency_cm-1": 274, "symmetry": "A1", "area_percent_of_strongest": 1, "kinetic_energy_and_motion": "Mg 67%"}, {"frequency_cm-1": 293, "symmetry": "A1", "area_percent_of_strongest": 12, "kinetic_energy_and_motion": "S 72%, Mg 20%; stretches Zn–S"}, {"frequency_cm-1": 349, "symmetry": "E", "area_percent_of_strongest": 6, "kinetic_energy_and_motion": "Mg 55%, S 45%; stretches Mg–S"}], "optical_modes_by_where_symmetry_allows_them": {"Raman and infrared": "3A1 + 3E"}, "mean_electronic_permittivity": 4.92}, "ground_state": {"method": "r²SCAN", "program": "dft", "energy_above_hull_meV_per_atom": 24, "magnetic_order": "none"}, "notes_on_the_results": {"notes": ["With a least direct gap of only 2.58 eV in r²SCAN, the Raman strengths are rough, and in our test a gap of 1.2 eV gave ZnO the wrong strongest line. They grow fast as a gap narrows, so any error in the gap shows in them, and a laser of 2.33 eV that is near the real gap, or above it, gives other strengths, by resonance.", "Polar modes are given at their transverse frequencies, with only the Raman area that is scattered within about 15 cm⁻¹ of those. Their longitudinal and oblique waves scatter at other frequencies, up to 389 cm⁻¹, and are left out of the lines, the total and the shares."]}, "run_times": {"this_property": ["r²SCAN DFPT Γ-point phonons, permittivity and Born charges with their ground state (4 atoms, 196 k-points, further k-points of its own for the field's response): 39 s on 4 vCPUs (AMD EPYC).", "r²SCAN DFPT Raman tensors and χ⁽²⁾ with their ground state (4 atoms, 144 k-points, 847-point k-mesh for the density and further k-points of its own for the field's response): 73 s on 16 vCPUs (AMD EPYC).", "Together these used 22 vCPU-minutes."]}}